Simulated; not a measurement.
{"step": "Mo(PF3)2* → Mo(PF3)* + PF3*", "face": "hexagonal MoSi₂(10-11)", "about": "Part of a network of reactions for the thermal atomic layer deposition of MoSi2 on itself. The slab was cut from the crystal at rev-vdW-DF2's lattice (a = 4.612, c = 6.600 Å), and is 6.8 Å thick, with its lowest 45% of atoms held and Si outermost. In rev-vdW-DF2 it had the lowest surface energy, by only 0.7%, of 24 endings of 6 low-index faces that aren't polar, each in its smallest cell, at chemical potentials midway between those of the film's equilibria with its two neighbouring solids. In rev-vdW-DF2's tests of this slab with Cl, CO and an adatom, a finer k-mesh than the energies' moved an energy of adsorption by up to 0.02 eV (1.5%), a wider cell (where the site was the same) by 0.02 eV (1.3%), and more held layers by 0.03 eV (2.0%), where the percentages are of those energies' mean size. The solid MoSi2 of a cycle's reactions is the usual form, against which this one's static energy is +0.028 eV an atom in rev-vdW-DF2. The film is taken to be this form of the crystal, though it may grow in another, or be amorphous.", "method": "Plane-wave PAW DFT in our DFT code. rev-vdW-DF2 made the structures and vibrations, from starts that learned potentials proposed, and r²SCAN+rVV10, optB88-vdW and RPBE are single points on those structures. optB88-vdW is close kin to rev-vdW-DF2, so their agreement shows little, and RPBE has no dispersion, so it binds large fragments too weakly. A star marks what is adsorbed. Each fragment is alone in its cell on a clean face, where a film that grows is crowded and rough. Energies are electronic, with no zero-point energy unless they say so. The slab is Mo18Si42, with its lowest 27 atoms held, in a cell of 1.07 nm² by 25 Å, with a dipole correction. Its k-mesh is 2×2 shifted for structures and 3×3 for energies, which are extrapolated from a Gaussian smearing of 0.2 eV. Each energy had a search for lower electronic states. rev-vdW-DF2's also tested for a magnet, and the other methods have spin only where it found one. Wavenumbers are with the slab held still, so by the reduced mass the stretch of a bond to one of its atoms is too low, by up to about half where that atom is much the lighter. Reactants and products are each at their lowest found, and apart, from runs that aren't among those timed here. Atoms count as bonded within 1.22 times the sum of their covalent radii plus 0.1 Å, and hollows of different stacking aren't told apart.", "search": "The learned potential PET-MAD began 18 scans and 40 guesses with the bonds half made, and refined the lowest, which it also tried at 24 other places. Another learned potential climbed from 32 copies of the lowest tops. DFT tried 4 of the lowest paths, and a lower one may exist. Moves between sites and conformers are taken to be faster than the step. One calculator jumped between all these structures, which is the likely cause of any warning on its trajectory's energy.", "known_errors": ["Against 15 barriers of small molecules on Ru, Rh, Ir and NiAl, derived from measurements (three are those of functionals that match molecular beams, one of them RPBE), the mean absolute error was 0.41 eV (46% of the mean size) in rev-vdW-DF2, 0.50 (55%) in r²SCAN+rVV10, 0.35 (39%) in optB88-vdW and 0.16 (18%) in RPBE. On average rev-vdW-DF2 put the 7 from the gas 0.56 eV (77%) too low, the 5 splittings on the surface 0.29 eV (31%) too low and the 3 recombinations 0.28 eV (22%) too high. In rev-vdW-DF2, 29 differences between them of over 0.2 eV (0.87 on average) were 58% off, and 86% had the right sign. So rev-vdW-DF2 missed our pass mark (0.2 eV and 25%, with differences under 50% off and 85% right in sign). RPBE met it. Trends between faces are barely tested. No measured case had a halogen, a precursor or a large ligand, or was on Mo or a silicide.", "In all 26 whole reactions that were checked against tabulated enthalpies (of metal halides, carbonyls and RuO₄), all four methods put the way from the gaseous precursor to the film too far uphill, by a mean 1.6 to 1.9 eV a molecule (47% to 57% of the mean size). Their spread doesn't show this error, and how it's shared among the steps is unknown.", "A random 162 steps were searched again on PET-MAD alone, about three times as hard and from another seed. In rev-vdW-DF2 its top was over 0.1 eV lower (about 14% of a typical barrier) in 24, and that much higher in 11. Only 10 of the lower ones were converged saddles that lead to the products, and those were at most 0.5 eV lower.", "As a test of the program alone, VASP made r²SCAN+rVV10 single points on the same structures for 1099 steps of smaller fragments without spin. Its barriers differed from our DFT code's by a mean 0.004 eV (0.6% of their mean size), and by at most 0.03."], "outcome": "On the lowest proposed path DFT couldn't converge this step's saddle, so the barrier is only an estimate, which may be too high or too low. The top is no stationary point: DFT relaxed it with its reacting coordinates held where PET-MAD's path was highest, and with springs on any other bond within the adsorbate that was about to part. ", "reaction_energy_eV": {"rev-vdW-DF2": 0.46, "r²SCAN+rVV10": 0.47, "optB88-vdW": 0.48, "RPBE": 0.53, "range": "0.07 eV, 14% of their mean size (0.02 eV without RPBE)", "signs": "agree"}, "in_rev-vdW-DF2": {"apart": {"Mo(PF3)2*": "Mo to 1 Mo and 4 Si", "Mo(PF3)*": "Mo to 1 Mo and 4 Si", "PF3*": "P to 1 Mo"}, "at_the_top": {"bonds_to_the_slab_Å": {"Mo1–Si(s)": [2.37, 2.4, 2.41, 3.19], "Mo1–Mo(s)": [2.68, 3.42], "P3–Si(s)": [2.73]}, "own_bonds_Å": {"F2–P3": 1.6, "P3–F4": 1.62, "P3–F5": 1.6, "Mo1–P7": 2.45, "F6–P7": 1.57, "P7–F8": 1.57, "P7–F9": 1.57}, "bader_charge_e": -0.1, "bader_charges_e": {"Mo1": 0.2, "F2": -0.79, "P3": 2.16, "F4": -0.8, "F5": -0.8, "F6": -0.79, "P7": 2.29, "F8": -0.79, "F9": -0.78}, "work_function_eV": {"clean": 5.07, "with_it": 5.27}, "d_band_centre_of_the_bonded_atoms_when_clean_eV": -0.2, "largest_move_of_a_slab_atom_Å": 0.38, "wavenumbers_cm-1": "32i 23 31 37 45 51 63 101 121 128 139 143 176 219 256 310 339 340 341 443 470 699 747 775 822 845 846"}}, "run_times": ["a search for a fragment's poses with the learned potential PET-MAD (69 atoms): 724 s on 16 vCPUs (AMD EPYC).", "a search for a step's saddles with the learned potential PET-MAD (69 atoms): 1,154 s on 16 vCPUs (Intel Xeon).", "rev-vdW-DF2 search for a saddle and its ends in our DFT code, with the learned potential PET-MAD choosing the steps, 2 runs (69 atoms): 156 to 1,860 s each on 16 vCPUs (AMD EPYC).", "rev-vdW-DF2 relaxation of a slab in our DFT code (60 atoms): 35 s on 16 vCPUs (Intel Xeon).", "rev-vdW-DF2 single point on a slab in our DFT code, with a search for lower electronic states, 3 runs (60 to 69 atoms): 21 to 196 s each on 16 vCPUs (AMD EPYC, Intel Xeon).", "r²SCAN+rVV10 single point on a slab in our DFT code, with a search for lower electronic states, 2 runs (60 to 69 atoms): 93 to 94 s each on 16 vCPUs (AMD EPYC, Intel Xeon).", "optB88-vdW single point on a slab in our DFT code, with a search for lower electronic states, 2 runs (60 to 69 atoms): 38 to 67 s each on 16 vCPUs (Intel Xeon).", "RPBE single point on a slab in our DFT code, with a search for lower electronic states, 2 runs (60 to 69 atoms): 22 to 33 s each on 16 vCPUs (AMD EPYC, Intel Xeon).", "searches for saddles and their ends with a learned potential, and not DFT (69 atoms): 36 s on one shared H100.", "rev-vdW-DF2 force constants of an adsorbate by finite differences in our DFT code, 2 runs (69 atoms): 217 to 612 s each on 16 vCPUs (AMD EPYC)."]}